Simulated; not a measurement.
{"material": "amorphous Al₀.₇Ga₀.₃O₁.₅ on Si", "family": "amorphous insulators on silicon, germanium and other cubic channels", "design": {"channel": "Si", "host": "Al", "guest": "Ga", "share": 0.3, "nitrogen": 0}, "what": "one periodic stack of amorphous Al₀.₇Ga₀.₃O₁.₅ and Si(001), with two interfaces", "formula": "Al38Ga16O97Si88", "method": "A stack is periodic, with two abrupt interfaces on Si(001), and has no native oxide, interlayer, hydrogen or fixed charge. The insulator has just enough extra anions to take the electrons of the faces' cut bonds. The insulator was melted and quenched between the faces by the learned potential PET-MAD, with every mass set to 25 u, under restraints that keep the channel whole, its back bonds free of anions, the anions apart and the film unpolarised. Then r²SCAN relaxed it for up to about eight steps at one k-point, with the channel's inner planes held, and lined up the two sides by the potentials at their atoms. The insulator's edges are medians over 6 cells of the glass alone, which PET-MAD quenched and r²SCAN relaxed. They are from PBE0 with 1/ε∞ of exact exchange, in one snapshot of PET-MAD's zero-point and 300 K vibrations. The channel's edges are HSE06's at r²SCAN's lattice, with the valence edge raised as spin–orbit coupling raises r²SCAN's. The code is our DFT code, but for the channel's lattice and spin–orbit shift and the glass's ε∞, which are VASP's.", "check_against_measurements": {"summary": "This method failed its check, against internal photoemission from one group on 12 channels and photoemission from seven groups on silicon. Between channels, a change in the insulator's conduction edge over the channel's valence edge was 0.68 eV off (root mean square), where 0.5 was allowed and predicting no change gives 0.70. A change of insulator was 0.69 eV off for electrons, against 0.64, and 0.87 for holes, against 0.92. Without silica, both were about twice as far off as predicting no change. Against internal photoemission, the conduction edges of insulators other than silica lay 0.5 eV too low on silicon, on average, and 0.5 eV too high on germanium. Barriers for holes were 0.7 eV too high on average, and Al₂O₃'s and HfO₂'s on silicon 0.9 to 2.3 eV too high. Nine of the alloy channels weren't compared, SiGe among them. The channel's gap, which the barrier for electrons subtracts, is unchecked, as are the density, the permittivity and the bonds.", "properties": {}}, "caveats": ["The potential feels no long-range field, and it sets where the ions near the interface end up, and so the interface's dipole. Melting eight pairs again in r²SCAN moved their mean barriers by up to 0.7 eV, and the standard errors leave that out.", "A stack has a gap if r²SCAN gives it over 0.3 eV at its one k-point. The others are averaged in, and the mean is unsound if they are the majority.", "By our own rule, a cell is partly crystallised if its cations' strongest Bragg peak is over half a perfect crystal's. Glassy ones have 0.15 to 0.4 of it, and some lie between.", "The hybrid's gaps of these glasses can miss those of real films by about 2 eV either way. Silica's is 9.9 eV against a measured 8.9 (Afanas'ev and Stesmans, 2000)."], "why_null": "On silicon, melts by this potential put the conduction edges of Al₂O₃, AlN and ZrO₂ 0.9 to 1.7 eV below those from internal photoemission, so such melts' barriers are left null where the cations are mostly Al or mostly Zr.", "against_photoemission": "This very pair wasn't compared. In the check's Al₂O₃ on Si, the insulator's conduction edge over the channel's valence edge is 1.37 eV below the median of 4 series of measurements (whose values span 0.6 eV), and the barrier for holes is 1.87 eV above the median of 6 series of measurements (whose values span 1.0 eV). This design may miss by another amount.", "this_stack": {"electron_barrier_ev": null, "hole_barrier_ev": null, "r2scan_gap_at_one_k_point_ev": 0.312}, "mean_of_all_stacks": {"electron_barrier_ev": null, "hole_barrier_ev": null, "percent_with_a_gap": 20.0}, "partly_crystallised": false, "strongest_bragg_peak_of_the_cations": 0.263, "mean_atom_of_the_channel_faces": {"bonds_to_insulator_anions": 2.0, "bonds_to_insulator_cations": 0.0, "bonds_along_the_face": 0.0, "share_with_under_four_bonds": 0.0}, "largest_force_left_ev_angstrom": 0.064, "quench_ps": 13.8, "structure_from_learned_potential": {"lattice_angstrom": [[10.88, 0.0, 0.0], [0.0, 10.88, 0.0], [0.0, 0.0, 30.335]], "sites_fractional": [["Si", 0.977, 0.0022, 0.4503], ["Si", 0.2905, 0.2581, 0.4574], ["Si", 0.9756, 0.4825, 0.4463], ["Si", 0.2771, 0.7797, 0.4516], ["Si", 0.4989, 0.9744, 0.4452], ["Si", 0.7641, 0.2792, 0.4446], ["Si", 0.4974, 0.4678, 0.4522], ["Si", 0.7786, 0.7848, 0.4543], ["Si", 0.1334, 0.368, 0.4102], ["Si", 0.3846, 0.1238, 0.4056], ["Si", 0.1261, 0.8843, 0.408], ["Si", 0.3792, 0.6209, 0.4104], ["Si", 0.625, 0.3791, 0.399], ["Si", 0.8686, 0.1284, 0.4022], ["Si", 0.6349, 0.8668, 0.4019], ["Si", 0.8748, 0.6338, 0.4056], ["Si", 0.0048, 0.251, 0.3606], ["Si", 0.2508, 0.004, 0.3605], ["Si", 0.0048, 0.7547, 0.3607], ["Si", 0.2512, 0.4995, 0.3626], ["Si", 0.5007, 0.2488, 0.3579], ["Si", 0.7489, 0.0006, 0.3577], ["Si", 0.5001, 0.743, 0.3604], ["Si", 0.7526, 0.5088, 0.3584], ["Si", 0.125, 0.125, 0.3138], ["Si", 0.375, 0.375, 0.3138], ["Si", 0.125, 0.625, 0.3138], ["Si", 0.375, 0.875, 0.3138], ["Si", 0.625, 0.125, 0.3138], ["Si", 0.875, 0.375, 0.3138], ["Si", 0.625, 0.625, 0.3138], ["Si", 0.875, 0.875, 0.3138], ["Si", 0.0, 0.0, 0.269], ["Si", 0.25, 0.25, 0.269], ["Si", 0.0, 0.5, 0.269], ["Si", 0.25, 0.75, 0.269], ["Si", 0.5, 0.0, 0.269], ["Si", 0.75, 0.25, 0.269], ["Si", 0.5, 0.5, 0.269], ["Si", 0.75, 0.75, 0.269], ["Si", 0.125, 0.375, 0.2242], ["Si", 0.375, 0.125, 0.2242], ["Si", 0.125, 0.875, 0.2242], ["Si", 0.375, 0.625, 0.2242], ["Si", 0.625, 0.375, 0.2242], ["Si", 0.875, 0.125, 0.2242], ["Si", 0.625, 0.875, 0.2242], ["Si", 0.875, 0.625, 0.2242], ["Si", 0.0, 0.25, 0.1793], ["Si", 0.25, 0.0, 0.1793], ["Si", 0.0, 0.75, 0.1793], ["Si", 0.25, 0.5, 0.1793], ["Si", 0.5, 0.25, 0.1793], ["Si", 0.75, 0.0, 0.1793], ["Si", 0.5, 0.75, 0.1793], ["Si", 0.75, 0.5, 0.1793], ["Si", 0.125, 0.125, 0.1345], ["Si", 0.375, 0.375, 0.1345], ["Si", 0.125, 0.625, 0.1345], ["Si", 0.375, 0.875, 0.1345], ["Si", 0.625, 0.125, 0.1345], ["Si", 0.875, 0.375, 0.1345], ["Si", 0.625, 0.625, 0.1345], ["Si", 0.875, 0.875, 0.1345], ["Si", 0.0002, 0.9993, 0.0904], ["Si", 0.2526, 0.2491, 0.0869], ["Si", 0.0051, 0.4951, 0.0878], ["Si", 0.2527, 0.7469, 0.088], ["Si", 0.5001, 0.9991, 0.088], ["Si", 0.7526, 0.2477, 0.0887], ["Si", 0.4992, 0.4996, 0.0887], ["Si", 0.7516, 0.7479, 0.0908], ["Si", 0.1272, 0.3724, 0.0389], ["Si", 0.3794, 0.1219, 0.0405], ["Si", 0.1249, 0.8745, 0.046], ["Si", 0.3743, 0.6212, 0.0408], ["Si", 0.6282, 0.3736, 0.0448], ["Si", 0.8781, 0.1217, 0.0438], ["Si", 0.6264, 0.8693, 0.0454], ["Si", 0.8774, 0.6233, 0.0464], ["Si", 0.0202, 0.2209, 0.9962], ["Si", 0.2272, 0.0132, 0.9992], ["Si", 0.9823, 0.7659, 0.0022], ["Si", 0.2776, 0.4737, 0.992], ["Si", 0.4926, 0.2684, 0.9969], ["Si", 0.7731, 0.971, 0.0021], ["Si", 0.5264, 0.7248, 0.9991], ["Si", 0.7356, 0.519, 0.0018], ["O", 0.6036, 0.6175, 0.5738], ["O", 0.2748, 0.9384, 0.9568], ["O", 0.5496, 0.2438, 0.9485], ["O", 0.8564, 0.4218, 0.7442], ["O", 0.4049, 0.8336, 0.731], ["Al", 0.155, 0.6585, 0.7223], ["Al", 0.2534, 0.1638, 0.8507], ["O", 0.2245, 0.4877, 0.6268], ["O", 0.9684, 0.701, 0.6538], ["Al", 0.5198, 0.3927, 0.7575], ["O", 0.1527, 0.0782, 0.5722], ["O", 0.0558, 0.4432, 0.8034], ["O", 0.4891, 0.618, 0.6602], ["Ga", 0.8024, 0.9397, 0.7795], ["O", 0.1261, 0.1183, 0.9831], ["O", 0.2547, 0.1901, 0.5053], ["Al", 0.5998, 0.0958, 0.7586], ["O", 0.3543, 0.3974, 0.7597], ["Ga", 0.8387, 0.0913, 0.6882], ["O", 0.1356, 0.4971, 0.7138], ["O", 0.4174, 0.4473, 0.576], ["O", 0.9726, 0.4342, 0.884], ["O", 0.3499, 0.8067, 0.8729], ["Ga", 0.6299, 0.2782, 0.6768], ["O", 0.8809, 0.8712, 0.9883], ["Ga", 0.0046, 0.7634, 0.9011], ["O", 0.3449, 0.5714, 0.8472], ["Al", 0.5097, 0.5629, 0.8376], ["Al", 0.3441, 0.1779, 0.6544], ["Al", 0.1977, 0.4534, 0.7671], ["Ga", 0.872, 0.7585, 0.7022], ["O", 0.8819, 0.8916, 0.4665], ["Al", 0.7542, 0.9906, 0.5912], ["O", 0.0169, 0.0947, 0.4894], ["O", 0.5907, 0.9147, 0.8819], ["Al", 0.3333, 0.2315, 0.7568], ["Al", 0.2602, 0.92, 0.9011], ["O", 0.4862, 0.9867, 0.7945], ["O", 0.8254, 0.5901, 0.8232], ["O", 0.1387, 0.8013, 0.5914], ["O", 0.0955, 0.9092, 0.8903], ["O", 0.2962, 0.1257, 0.7977], ["O", 0.3788, 0.0519, 0.6201], ["O", 0.7495, 0.6472, 0.7342], ["O", 0.1435, 0.0031, 0.7352], ["Al", 0.5006, 0.78, 0.8956], ["O", 0.0954, 0.1451, 0.8607], ["O", 0.3893, 0.8788, 0.4591], ["O", 0.3924, 0.3667, 0.4694], ["Ga", 0.9704, 0.7892, 0.5972], ["O", 0.7292, 0.0871, 0.7955], ["O", 0.9404, 0.2261, 0.7174], ["O", 0.631, 0.8888, 0.5769], ["Ga", 0.0884, 0.1951, 0.5304], ["O", 0.6044, 0.4257, 0.709], ["O", 0.7205, 0.7428, 0.501], ["O", 0.9119, 0.9476, 0.5877], ["Ga", 0.9946, 0.0121, 0.8581], ["O", 0.3413, 0.0564, 0.88], ["Al", 0.9026, 0.5655, 0.621], ["Ga", 0.0977, 0.1477, 0.7059], ["O", 0.48, 0.1654, 0.5505], ["Ga", 0.3252, 0.4511, 0.8897], ["Al", 0.1845, 0.6522, 0.6178], ["Al", 0.3193, 0.1025, 0.5628], ["O", 0.3486, 0.1227, 0.7125], ["O", 0.1444, 0.2816, 0.757], ["Al", 0.0052, 0.4828, 0.5442], ["O", 0.753, 0.3063, 0.8864], ["Al", 0.3969, 0.7529, 0.6801], ["Al", 0.617, 0.1396, 0.5205], ["O", 0.9979, 0.073, 0.6594], ["O", 0.2293, 0.7472, 0.5009], ["Ga", 0.6563, 0.5978, 0.6819], ["Al", 0.6957, 0.7435, 0.557], ["Al", 0.2587, 0.3967, 0.5796], ["O", 0.6049, 0.4864, 0.7947], ["O", 0.2294, 0.6198, 0.773], ["O", 0.9518, 0.2074, 0.5761], ["O", 0.8735, 0.3756, 0.4596], ["O", 0.8288, 0.8054, 0.8875], ["Al", 0.8634, 0.3811, 0.684], ["Al", 0.4611, 0.5895, 0.6005], ["Ga", 0.6714, 0.4765, 0.5428], ["Al", 0.5384, 0.8354, 0.7737], ["O", 0.4699, 0.708, 0.8012], ["O", 0.057, 0.6752, 0.8547], ["Al", 0.8, 0.2747, 0.5847], ["Ga", 0.6359, 0.8962, 0.676], ["O", 0.7233, 0.758, 0.6652], ["Al", 0.8656, 0.3692, 0.9227], ["Al", 0.2636, 0.8021, 0.5523], ["O", 0.6314, 0.6207, 0.9888], ["Al", 0.0793, 0.8831, 0.7682], ["O", 0.3817, 0.3666, 0.9886], ["O", 0.7189, 0.007, 0.9543], ["O", 0.0301, 0.709, 0.9558], ["O", 0.7259, 0.0148, 0.6473], ["O", 0.9092, 0.2535, 0.8177], ["Al", 0.1371, 0.4067, 0.6659], ["Ga", 0.0528, 0.3105, 0.8537], ["Al", 0.9717, 0.315, 0.7678], ["O", 0.5876, 0.5044, 0.4927], ["Ga", 0.497, 0.0357, 0.8536], ["O", 0.3636, 0.9284, 0.5535], ["Al", 0.4841, 0.2952, 0.5873], ["O", 0.6993, 0.818, 0.8025], ["O", 0.3333, 0.6847, 0.5881], ["O", 0.5939, 0.1718, 0.8586], ["O", 0.4873, 0.8545, 0.6476], ["Al", 0.0139, 0.0746, 0.602], ["O", 0.7805, 0.5104, 0.6559], ["O", 0.4854, 0.7717, 0.9512], ["O", 0.1251, 0.3703, 0.5468], ["O", 0.7907, 0.4708, 0.9557], ["O", 0.8362, 0.0542, 0.8742], ["O", 0.8488, 0.4403, 0.5639], ["O", 0.9627, 0.9337, 0.8049], ["O", 0.4886, 0.2628, 0.6465], ["O", 0.5778, 0.0186, 0.4872], ["Al", 0.7681, 0.1822, 0.8441], ["Al", 0.5903, 0.2972, 0.8971], ["Ga", 0.3128, 0.9778, 0.7571], ["O", 0.2546, 0.5055, 0.9401], ["O", 0.2395, 0.7056, 0.674], ["O", 0.0446, 0.5872, 0.5869], ["O", 0.6896, 0.1605, 0.7142], ["O", 0.9582, 0.266, 0.9505], ["O", 0.8619, 0.9316, 0.7217], ["Al", 0.7417, 0.7204, 0.8472], ["O", 0.5083, 0.2326, 0.765], ["O", 0.1934, 0.253, 0.6692], ["Al", 0.3048, 0.7145, 0.8166], ["O", 0.4962, 0.4208, 0.8776], ["O", 0.2259, 0.8561, 0.7943], ["Al", 0.4711, 0.9339, 0.5974], ["O", 0.3117, 0.2523, 0.595], ["O", 0.9852, 0.4253, 0.6495], ["Al", 0.9777, 0.5468, 0.841], ["O", 0.619, 0.9372, 0.734], ["O", 0.8343, 0.6957, 0.5827], ["O", 0.2353, 0.3239, 0.8618], ["O", 0.7848, 0.2705, 0.6472], ["Al", 0.7434, 0.9453, 0.9034], ["O", 0.6018, 0.6648, 0.8713], ["O", 0.0108, 0.5455, 0.4929], ["O", 0.6413, 0.3437, 0.5784], ["O", 0.7281, 0.1268, 0.5642], ["O", 0.0279, 0.7515, 0.738], ["Al", 0.7584, 0.5287, 0.773], ["O", 0.6924, 0.2511, 0.4902]]}, "structure_after_r2scan": {"lattice_angstrom": [[10.88, 0.0, 0.0], [0.0, 10.88, 0.0], [0.0, 0.0, 30.335]], "sites_fractional": [["Si", 0.9736, 0.0009, 0.4496], ["Si", 0.2864, 0.2621, 0.4556], ["Si", 0.9752, 0.4839, 0.4455], ["Si", 0.2756, 0.7821, 0.4511], ["Si", 0.4956, 0.977, 0.4451], ["Si", 0.7639, 0.2818, 0.4451], ["Si", 0.4915, 0.4709, 0.4503], ["Si", 0.7757, 0.7846, 0.4526], ["Si", 0.1314, 0.3693, 0.4097], ["Si", 0.382, 0.1255, 0.4056], ["Si", 0.1251, 0.8854, 0.4081], ["Si", 0.3764, 0.6237, 0.4099], ["Si", 0.6239, 0.3799, 0.3995], ["Si", 0.8662, 0.1294, 0.4028], ["Si", 0.6324, 0.8699, 0.4021], ["Si", 0.8728, 0.6336, 0.4053], ["Si", 0.0032, 0.2506, 0.3604], ["Si", 0.2503, 0.0037, 0.3601], ["Si", 0.0041, 0.7549, 0.3605], ["Si", 0.2511, 0.4996, 0.362], ["Si", 0.5007, 0.2488, 0.3578], ["Si", 0.7487, 0.0011, 0.3575], ["Si", 0.5, 0.7442, 0.3601], ["Si", 0.7517, 0.5081, 0.358], ["Si", 0.125, 0.125, 0.3138], ["Si", 0.375, 0.375, 0.3138], ["Si", 0.125, 0.625, 0.3138], ["Si", 0.375, 0.875, 0.3138], ["Si", 0.625, 0.125, 0.3138], ["Si", 0.875, 0.375, 0.3138], ["Si", 0.625, 0.625, 0.3138], ["Si", 0.875, 0.875, 0.3138], ["Si", 0.0, 0.0, 0.269], ["Si", 0.25, 0.25, 0.269], ["Si", 0.0, 0.5, 0.269], ["Si", 0.25, 0.75, 0.269], ["Si", 0.5, 0.0, 0.269], ["Si", 0.75, 0.25, 0.269], ["Si", 0.5, 0.5, 0.269], ["Si", 0.75, 0.75, 0.269], ["Si", 0.125, 0.375, 0.2242], ["Si", 0.375, 0.125, 0.2242], ["Si", 0.125, 0.875, 0.2242], ["Si", 0.375, 0.625, 0.2242], ["Si", 0.625, 0.375, 0.2242], ["Si", 0.875, 0.125, 0.2242], ["Si", 0.625, 0.875, 0.2242], ["Si", 0.875, 0.625, 0.2242], ["Si", 0.0, 0.25, 0.1793], ["Si", 0.25, 0.0, 0.1793], ["Si", 0.0, 0.75, 0.1793], ["Si", 0.25, 0.5, 0.1793], ["Si", 0.5, 0.25, 0.1793], ["Si", 0.75, 0.0, 0.1793], ["Si", 0.5, 0.75, 0.1793], ["Si", 0.75, 0.5, 0.1793], ["Si", 0.125, 0.125, 0.1345], ["Si", 0.375, 0.375, 0.1345], ["Si", 0.125, 0.625, 0.1345], ["Si", 0.375, 0.875, 0.1345], ["Si", 0.625, 0.125, 0.1345], ["Si", 0.875, 0.375, 0.1345], ["Si", 0.625, 0.625, 0.1345], ["Si", 0.875, 0.875, 0.1345], ["Si", 0.9994, 0.9996, 0.0903], ["Si", 0.2521, 0.2492, 0.0868], ["Si", 0.0046, 0.4954, 0.0879], ["Si", 0.2519, 0.7473, 0.0882], ["Si", 0.4998, 0.9993, 0.0882], ["Si", 0.752, 0.2481, 0.0888], ["Si", 0.4985, 0.4996, 0.0888], ["Si", 0.7509, 0.7482, 0.0909], ["Si", 0.1251, 0.372, 0.0385], ["Si", 0.3783, 0.1215, 0.0403], ["Si", 0.124, 0.8742, 0.0457], ["Si", 0.3726, 0.6212, 0.0406], ["Si", 0.6267, 0.3734, 0.0448], ["Si", 0.8762, 0.1219, 0.0432], ["Si", 0.6247, 0.869, 0.0453], ["Si", 0.8762, 0.623, 0.0464], ["Si", 0.0196, 0.2195, 0.996], ["Si", 0.2257, 0.0134, 0.9996], ["Si", 0.9803, 0.7663, 0.0028], ["Si", 0.2758, 0.4729, 0.9929], ["Si", 0.4897, 0.2693, 0.9976], ["Si", 0.772, 0.9698, 0.0025], ["Si", 0.5255, 0.7232, 0.9997], ["Si", 0.7334, 0.5194, 0.0026], ["O", 0.5932, 0.6243, 0.5729], ["O", 0.2729, 0.939, 0.9567], ["O", 0.5474, 0.2406, 0.9492], ["O", 0.8481, 0.4152, 0.742], ["O", 0.3961, 0.8368, 0.7306], ["Al", 0.1466, 0.659, 0.7225], ["Al", 0.2475, 0.1641, 0.8502], ["O", 0.2103, 0.4922, 0.6264], ["O", 0.9549, 0.7078, 0.6524], ["Al", 0.5107, 0.3926, 0.7566], ["O", 0.1436, 0.0884, 0.5719], ["O", 0.0466, 0.4428, 0.8029], ["O", 0.4776, 0.6246, 0.6599], ["Ga", 0.7968, 0.9416, 0.7804], ["O", 0.1254, 0.1177, 0.9821], ["O", 0.2472, 0.1948, 0.5042], ["Al", 0.5919, 0.0968, 0.7591], ["O", 0.3459, 0.3989, 0.7589], ["Ga", 0.8327, 0.0887, 0.6902], ["O", 0.1272, 0.4989, 0.7134], ["O", 0.4051, 0.4553, 0.5761], ["O", 0.9647, 0.4342, 0.8838], ["O", 0.3453, 0.806, 0.8727], ["Ga", 0.6189, 0.2768, 0.6766], ["O", 0.8793, 0.8704, 0.9868], ["Ga", 0.999, 0.7617, 0.9021], ["O", 0.3396, 0.5706, 0.8473], ["Al", 0.5034, 0.5603, 0.8377], ["Al", 0.3326, 0.1845, 0.6528], ["Al", 0.1883, 0.454, 0.7668], ["Ga", 0.8617, 0.7607, 0.7019], ["O", 0.8798, 0.8896, 0.4663], ["Al", 0.7427, 0.9967, 0.5909], ["O", 0.0082, 0.0899, 0.491], ["O", 0.5862, 0.9136, 0.8823], ["Al", 0.3194, 0.2336, 0.7555], ["Al", 0.2555, 0.9186, 0.9016], ["O", 0.4798, 0.9867, 0.7955], ["O", 0.8173, 0.5887, 0.8218], ["O", 0.1268, 0.8058, 0.5906], ["O", 0.0906, 0.9078, 0.8904], ["O", 0.2875, 0.1259, 0.7966], ["O", 0.3735, 0.0607, 0.6185], ["O", 0.7451, 0.6428, 0.733], ["O", 0.1382, 0.9982, 0.7342], ["Al", 0.4954, 0.7791, 0.8964], ["O", 0.0891, 0.1444, 0.8592], ["O", 0.3881, 0.8799, 0.4606], ["O", 0.3884, 0.3693, 0.4691], ["Ga", 0.9589, 0.7984, 0.5963], ["O", 0.7221, 0.0882, 0.7956], ["O", 0.937, 0.1983, 0.7242], ["O", 0.6198, 0.8941, 0.5765], ["Ga", 0.0799, 0.2, 0.5279], ["O", 0.5988, 0.4271, 0.7087], ["O", 0.7139, 0.7448, 0.4995], ["O", 0.9002, 0.9557, 0.5861], ["Ga", 0.989, 0.0109, 0.8589], ["O", 0.3346, 0.0552, 0.879], ["Al", 0.8884, 0.574, 0.6174], ["Ga", 0.0908, 0.1404, 0.7041], ["O", 0.4698, 0.1772, 0.5487], ["Ga", 0.3197, 0.4516, 0.8909], ["Al", 0.1721, 0.6572, 0.6173], ["Al", 0.3102, 0.1115, 0.5605], ["O", 0.3353, 0.1277, 0.7104], ["O", 0.1395, 0.285, 0.7567], ["Al", 0.9956, 0.4874, 0.5427], ["O", 0.7483, 0.3043, 0.8873], ["Al", 0.3846, 0.7589, 0.6793], ["Al", 0.6082, 0.1478, 0.5197], ["O", 0.9882, 0.0744, 0.6575], ["O", 0.2249, 0.7485, 0.5004], ["Ga", 0.6431, 0.6058, 0.6813], ["Al", 0.6846, 0.7498, 0.5548], ["Al", 0.2469, 0.4027, 0.5789], ["O", 0.5972, 0.4851, 0.794], ["O", 0.2211, 0.6198, 0.7731], ["O", 0.9376, 0.2146, 0.5752], ["O", 0.8752, 0.3761, 0.4609], ["O", 0.8226, 0.8039, 0.8869], ["Al", 0.8409, 0.4006, 0.6813], ["Al", 0.4512, 0.5971, 0.5996], ["Ga", 0.6621, 0.483, 0.5411], ["Al", 0.5312, 0.837, 0.7739], ["O", 0.4628, 0.7073, 0.7997], ["O", 0.0466, 0.6751, 0.8547], ["Al", 0.7871, 0.2815, 0.5844], ["Ga", 0.6225, 0.9038, 0.6755], ["O", 0.7091, 0.7645, 0.6669], ["Al", 0.8618, 0.367, 0.9238], ["Al", 0.2525, 0.808, 0.5514], ["O", 0.6306, 0.6207, 0.9876], ["Al", 0.0723, 0.8817, 0.7684], ["O", 0.3808, 0.3675, 0.9858], ["O", 0.7154, 0.0065, 0.9548], ["O", 0.0292, 0.708, 0.9562], ["O", 0.72, 0.0171, 0.6475], ["O", 0.9021, 0.2539, 0.8186], ["Al", 0.123, 0.4096, 0.6653], ["Ga", 0.0463, 0.3106, 0.8544], ["Al", 0.9643, 0.3082, 0.7675], ["O", 0.5775, 0.5119, 0.492], ["Ga", 0.4923, 0.035, 0.8548], ["O", 0.3508, 0.9358, 0.5529], ["Al", 0.4738, 0.3036, 0.5865], ["O", 0.6934, 0.818, 0.8016], ["O", 0.3223, 0.6923, 0.5887], ["O", 0.5876, 0.1726, 0.8586], ["O", 0.4743, 0.862, 0.647], ["Al", 0.003, 0.0829, 0.6], ["O", 0.7641, 0.5228, 0.6522], ["O", 0.482, 0.77, 0.9516], ["O", 0.114, 0.3733, 0.5466], ["O", 0.7891, 0.4694, 0.9566], ["O", 0.8301, 0.0519, 0.8741], ["O", 0.8386, 0.4508, 0.5643], ["O", 0.957, 0.9355, 0.8049], ["O", 0.4775, 0.2711, 0.646], ["O", 0.5721, 0.0239, 0.4877], ["Al", 0.7625, 0.1818, 0.8449], ["Al", 0.5857, 0.2967, 0.8982], ["Ga", 0.305, 0.9777, 0.758], ["O", 0.248, 0.5069, 0.9406], ["O", 0.2279, 0.7096, 0.6738], ["O", 0.0333, 0.5921, 0.5858], ["O", 0.6802, 0.1605, 0.7139], ["O", 0.9585, 0.2631, 0.9494], ["O", 0.8533, 0.9302, 0.7223], ["Al", 0.7353, 0.7199, 0.8465], ["O", 0.4984, 0.2324, 0.7635], ["O", 0.1787, 0.2555, 0.6679], ["Al", 0.2994, 0.7134, 0.8167], ["O", 0.4909, 0.4197, 0.8777], ["O", 0.2186, 0.8549, 0.7947], ["Al", 0.4598, 0.9394, 0.5961], ["O", 0.3022, 0.2597, 0.5946], ["O", 0.9709, 0.4336, 0.6502], ["Al", 0.9694, 0.5458, 0.8407], ["O", 0.6082, 0.9402, 0.7338], ["O", 0.8229, 0.7058, 0.5817], ["O", 0.229, 0.3243, 0.8617], ["O", 0.7734, 0.2798, 0.6476], ["Al", 0.7389, 0.9433, 0.9044], ["O", 0.5951, 0.6648, 0.8702], ["O", 0.0083, 0.5503, 0.4919], ["O", 0.6307, 0.3537, 0.5783], ["O", 0.7115, 0.1347, 0.5662], ["O", 0.0193, 0.7512, 0.738], ["Al", 0.7508, 0.5248, 0.7719], ["O", 0.6934, 0.2575, 0.492]]}, "definitions": "The barrier for holes is the channel's valence edge less the insulator's, and that for electrons is the insulator's conduction edge less the channel's. By our own rule, the glass's valence edge passes over one filled level for every 20 anions, which in oxides usually puts it 0.2 to 0.7 eV under the highest, and with nitrogen can put it further. Its conduction edge passes over up to as many empty levels that are spread over fewer than ten atoms.", "run_times": ["r²SCAN and HSE06 on the channel's crystal in our DFT code (8 atoms): 26 s on 16 vCPUs (Intel Xeon).", "melt, quench and vibrations of the glass with PET-MAD, 6 runs (125 atoms): 1,809 to 3,033 s each on 4 vCPUs (AMD EPYC, Intel Xeon).", "r²SCAN relaxation of the glass in our DFT code, 6 runs (125 atoms): 130 to 569 s each on 16 vCPUs (AMD EPYC).", "levels of the glass in our DFT code, once with HSE06 and twice with dielectric-dependent PBE0, 6 runs (125 atoms): 205 to 572 s each on 16 vCPUs (AMD EPYC, Intel Xeon).", "melt and quench of the insulator on the channel with PET-MAD, 10 runs (239 atoms): 629 to 1,143 s each on 16 vCPUs (AMD EPYC, Intel Xeon).", "r²SCAN relaxation of the stack in our DFT code, 10 runs (239 atoms): 97 to 229 s each on 16 vCPUs (Intel Xeon)."]}